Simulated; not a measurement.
{"formula": "ScOsO4", "space_group": "P2_1/c", "property": "effective masses", "method": {"name": "r²SCAN without spin–orbit coupling or phonons, as the bare bands' conductivity masses, averaged over each edge's carriers at 300 K", "program": "The DFT code and BoltzTraP2 26.3.1", "known_error": "We have no test on magnets, whose masses depend strongly on the functional."}, "notes": ["A carrier's mass is the harmonic mean over directions.", "The distance to the next band is the least at one k-point, among the states within 0.1 eV of the edge.", "Spin–orbit coupling on its heavy atoms can change the masses markedly.", "The moments are held in their order, which a real crystal may have lost at 300 K. Another order, even of nearly the same energy, can halve or double a heavy mass.", "The remaining notes are on the crystal's structure and ground state.", "With spin–orbit coupling a gap in r²SCAN is usually too narrow, so it needn't be nearer the real one than the gap without.", "The magnetic orders were compared without spin–orbit coupling, which is strong on Os, and can change which is lowest.", "r²SCAN can choose the wrong magnetic order, or give one to a crystal that really has none."], "caution": "Some of these results are doubtful; see the notes after them.", "structure": {"cell": {"a": 5.67, "b": 4.68, "c": 5.578, "beta": 112.22}, "sites": [["Sc", "2a", 0, 0, 0], ["Os", "2d", 0.5, 0, 0.5], ["O", "4e", 0.1689, 0.179, 0.3668], ["O", "4e", 0.3644, 0.7102, 0.6704]], "relaxed_in": "r²SCAN", "starting_structure": "a calculated one from the Alexandria database"}, "values": {"electron_mass_mₑ": 2.0, "electron_masses_by_direction_mₑ": {"along b": 1.4, "at 2° from c": 1.5, "at 2° from the normal to the bc plane": 12}, "electron_density_of_states_mass_mₑ": 7.9, "effective_density_of_conduction_states_at_300_K_per_cm3": 5.5e+20, "distance_to_the_next_conduction_band_of_its_spin_eV": 0.0, "hole_mass_mₑ": 1.9, "hole_masses_by_direction_mₑ": {"along b": 1.6, "normal to the bc plane": 1.6, "along c": 3.0}, "hole_density_of_states_mass_mₑ": 2.0, "effective_density_of_valence_states_at_300_K_per_cm3": 7.2e+19, "distance_to_the_next_valence_band_of_its_spin_eV": 0.0}, "ground_state": {"method": "r²SCAN", "program": "dft", "energy_above_hull_meV_per_atom": 0, "magnetic_order": "antiferromagnetic"}, "notes_on_the_results": {"notes": ["The gap of these bands, 0.88 eV, is well under HSE06's, 2.11, so their edges may be other states than the real ones, or have other shapes.", "The magnetic cell is twice as large as the crystal's primitive cell. That folds the bands, so the next band can be the same one, brought from another wavevector.", "The remaining notes are on the crystal's structure and ground state.", "Without a U, the gap in r²SCAN of a compound with moments on an open d shell can be several times too narrow."]}, "run_times": {"this_property": ["r²SCAN single point with band energies, 7 runs (24 atoms, 144 k-points, spin-polarised): from 12 s (bands at 64 k-points) to 96 s (bands at 295 k-points) on 16 vCPUs, summing to 6.0 min.", "BoltzTraP2, band interpolation and Boltzmann transport (24 atoms, 18 bands, 739 irreducible k-points): 31 s on 4 vCPUs (AMD EPYC).", "Together these used 98 vCPU-minutes."]}}